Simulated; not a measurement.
{"formula": "Al(SeH)Se", "space_group": "Pma2", "property": "Bader charges", "method": {"name": "r²SCAN+rVV10, with Bader's analysis of the density", "program": "our DFT code", "known_error": "In our tests on over 100 crystals, our DFT code's and VASP's mean charges of an element differed by 0.01 e in the median, and by about 0.3 e at most, in perchlorates, where our DFT code's match a calculation with all the electrons."}, "notes": ["Sites are numbered by element in the order of the structure's list, and are given only where an element's atoms differ by 0.05 e or more.", "A Bader charge is not an oxidation state: in a salt it's usually smaller, and in an alloy it also counts how the atoms share the space.", "Our own script averages the atoms' charges, and gives any maximum of the density on a bond between two like atoms of a non-metal or metalloid to those atoms.", "The remaining notes are on the crystal's structure and ground state.", "The gap in r²SCAN+rVV10 is typically 20 to 30% too narrow, by our tests."], "values": {"mean_charges_e": {"Al": 2.22, "H": 0.01, "Se": -1.12}, "charges_of_unlike_sites_e": {"Se1": -0.83, "Se2": -1.4}, "mean_basin_volumes_Å3": {"Al": 6.3, "H": 6.2, "Se": 36.9}}, "structure": {"cell": {"a": 6.122, "b": 5.003, "c": 5.634}, "sites": [["Al", "2a", 0, 0, 0], ["H", "2c", 0.25, 0.038, 0.4495], ["Se", "2c", 0.25, 0.2535, 0.2613], ["Se", "2c", 0.25, 0.7379, 0.7831]], "relaxed_in": "r²SCAN+rVV10", "starting_structure": "a calculated one from the Alexandria database"}, "ground_state": {"method": "r²SCAN+rVV10", "program": "our DFT code", "energy_above_hull_meV_per_atom": 10, "magnetic_order": "none"}, "run_times": {"this_property": ["Our DFT code, r²SCAN+rVV10 single point with Bader charges (8 atoms, 240 k-points): 21 s on 4 vCPUs (Intel Xeon)."]}}